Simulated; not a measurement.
{"formula": "Na2Cu5Si4O14", "space_group": "P-1", "property": "relaxed structure and formation energy", "method": {"name": "r²SCAN", "program": "dft", "known_error": "On oxides and halides in our tests, it missed measured formation enthalpies by 0.07 eV per atom and volumes by 1% on average. Its competing phases and elements may have used any of our builds. Put on one zero, their energies agreed within 0.13 meV per atom in nine of ten, but about one magnetic run in fifty ended in another state."}, "notes": ["A learned potential took the relaxation's first steps, and DFT finished it. No distortion of lower symmetry was looked for, except any that an order of spins or orbitals brings, so the crystal may be unstable against one.", "The hull is built from a list of measured and predicted phases of these elements, in the same method. Most of those were relaxed by a learned potential and then loosely by DFT, which in a few left the potential's cell as it was.", "In our tests the cohesive energies of 22 transition metals missed by 0.4 eV per atom on average, and a compound carries its elements' errors in proportion.", "A label such as Cu1 counts that element's sites, in the structure's order.", "The formation energy is relative to bcc Na, fcc Cu, diamond Si and O₂ molecules.", "Our list of phases has no other structure of this formula, so none was compared.", "Its gap is called direct or indirect in the zone of the magnetic cell, which is twice as large as the crystal's primitive cell and folds its bands.", "r²SCAN can choose the wrong magnetic order, or give one to a crystal that really has none."], "caution": "Some of these results are doubtful; see the notes after them.", "structure": {"cell": {"a": 5.784, "b": 7.792, "c": 8, "alpha": 63.75, "beta": 87.2, "gamma": 69.06}, "sites": [["Na", "2i", 0.2709, 0.8661, 0.4416], ["Cu", "1a", 0, 0, 0], ["Cu", "2i", 0.0832, 0.6071, 0.8196], ["Cu", "2i", 0.3116, 0.5674, 0.2729], ["Si", "2i", 0.1914, 0.212, 0.5905], ["Si", "2i", 0.4851, 0.7596, 0.8628], ["O", "2i", 0.012, 0.7969, 0.2566], ["O", "2i", 0.0765, 0.1939, 0.4218], ["O", "2i", 0.2206, 0.3619, 0.0542], ["O", "2i", 0.3015, 0.391, 0.5276], ["O", "2i", 0.3053, 0.7788, 0.0219], ["O", "2i", 0.4067, 0.6388, 0.7646], ["O", "2i", 0.4373, 0.9943, 0.704]], "relaxed_in": "r²SCAN", "before_relaxation": {"source": "a calculated one from the Materials Project", "space_group": "P-1", "cell": {"a": 5.834, "b": 7.927, "c": 8.114, "alpha": 63.32, "beta": 86.93, "gamma": 68.92}, "sites": [["Na", "2i", 0.2683, 0.8686, 0.441], ["Cu", "1a", 0, 0, 0], ["Cu", "2i", 0.0832, 0.6045, 0.8195], ["Cu", "2i", 0.3145, 0.5646, 0.2742], ["Si", "2i", 0.1911, 0.2134, 0.5909], ["Si", "2i", 0.4857, 0.761, 0.8647], ["O", "2i", 0.0142, 0.7948, 0.257], ["O", "2i", 0.0771, 0.1958, 0.4228], ["O", "2i", 0.2195, 0.356, 0.0513], ["O", "2i", 0.3036, 0.3899, 0.5292], ["O", "2i", 0.3071, 0.7791, 0.025], ["O", "2i", 0.4086, 0.6416, 0.7666], ["O", "2i", 0.4362, 0.9956, 0.7057]]}}, "values": {"formation_energy_eV_per_atom": -1.986, "energy_above_hull_meV_per_atom": 29, "cohesive_energy_eV_per_atom": 5.19, "band_gap_eV": 1.64, "gap_is_direct": true, "least_direct_gap_eV": 1.64, "density_g_per_cm3": 3.88, "volume_Å3_per_atom": 11.98, "magnetic_order": "antiferromagnetic", "kind_of_order_is_decided_in_this_method": true, "net_moment_μB_per_formula_unit": 0.0, "dimensions_of_bonding": 3, "is_polar": false, "nearest_neighbours_Å": {"Si–O": 1.61, "Cu–O": 1.87, "Na–O": 2.32}, "neighbours": {"Na": "6 O at 2.32 to 2.50 Å [1 more O at 3.01 Å]", "Cu1, Cu2 and Cu3": "4 O at 1.87 to 1.98 Å [CuO₄, with angles of 79 to 180°]", "Si1 and Si2": "4 O at 1.61 to 1.66 Å [SiO₄ tetrahedron, angles 104 to 117°]", "O1 and O6": "1 Si at 1.64 to 1.65 Å, 2 Cu at 1.95 to 1.98 Å and 1 Na at 2.36 to 2.49 Å", "O2": "1 Si at 1.61 Å, 1 Cu at 1.87 Å (Si–O–Cu 131°) and 2 Na at 2.33 and 2.34 Å", "O3 and O5": "1 Si at 1.62 to 1.63 Å and 2 Cu at 1.92 to 1.98 Å", "O4": "1 Si at 1.61 Å, 1 Cu at 1.90 Å (Si–O–Cu 124°) and 1 Na at 2.50 Å", "O7": "2 Si at 1.63 and 1.66 Å (137° apart) and 1 Na at 2.32 Å"}, "shortest_distances_of_other_pairs_Å": {"Cu–Cu": 2.94, "Na–Si": 2.97, "Cu–Si": 3.04, "Si–Si": 3.06, "Na–Cu": 3.11, "Na–Na": 3.44}, "lowest_mixture_of_other_formulas": [{"formula": "CuO", "space_group": "C2/c", "share_of_atoms": 0.4, "formation_energy_eV_per_atom": -0.771, "structure_is_from": "the Materials Project"}, {"formula": "Na2Si2O5", "space_group": "P2_1/c", "share_of_atoms": 0.36, "formation_energy_eV_per_atom": -2.728, "structure_is_from": "the Materials Project"}, {"formula": "SiO2", "space_group": "P3_221", "share_of_atoms": 0.24, "formation_energy_eV_per_atom": -3.021, "structure_is_from": "the Materials Project"}], "energy_above_that_mixture_meV_per_atom": 29}, "notes_on_the_results": {"notes": ["Through its 6 O, Na shares edges with 1 Na, 2 Cu and 2 Si, and corners with 3 Cu and 3 Si. Through its 4 O, Cu1 shares edges with 2 Cu, and corners with 2 Na and 4 Si. Through their 4 O, Cu2 and Cu3 each share edges with 1 Na and 1 Cu, and corners with 1 Na, 1 Cu (Cu–O–Cu 122°) and 4 Si. Through its 4 O, Si1 shares edges with 2 Na, and corners with 1 Na, 4 Cu and 1 Si (Si–O–Si 137°). Through its 4 O, Si2 shares corners with 2 Na, 6 Cu and 1 Si (Si–O–Si 137°).", "Without a U, the gap in r²SCAN of a compound with moments on an open d shell can be several times too narrow."]}, "run_times": {"relaxation_and_ground_state": ["The learned potential PET-MAD, first guess at the structure, which DFT may not use (25 atoms): 16 s on 4 vCPUs (AMD EPYC).", "r²SCAN single point, 50 runs (spin-polarised): from 9 s (25 atoms, 36 k-points, light settings) to 76 s (50 atoms, 96 k-points) on 16 vCPUs (AMD EPYC), summing to 14 min.", "r²SCAN single point (25 atoms, 36 k-points, light settings): 15 s on 4 vCPUs (AMD EPYC).", "r²SCAN relaxation, 4 runs (spin-polarised): from 25 s (25 atoms, 36 k-points, 6 steps) to 39 s (25 atoms, 72 k-points, 7 steps) on 16 vCPUs (AMD EPYC), summing to 2.2 min.", "r²SCAN single point with band energies, 2 runs (50 atoms, 96 k-points, spin-polarised): 1.7 min (bands at 53 k-points) and 1.9 min (bands at 87 k-points) on 16 vCPUs (AMD EPYC).", "Together these used 5.3 vCPU-hours."]}}